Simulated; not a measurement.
{"formula": "KEuCr2O8", "space_group": "C2/m", "property": "magnetic ground state among collinear orders", "method": {"name": "r²SCAN", "program": "our DFT code", "known_error": "On compounds whose moments are Eu's in our tests, it told rightly whether a magnet has a net moment or is an antiferromagnet in 40 of 65, gave a net moment to 25 of the 51 antiferromagnets, and gave moments to all 6 that have no magnetic order. Its competing phases and elements may have used any of our builds. Put on one zero, their energies agreed within 0.13 meV per atom in nine of ten, but about one magnetic run in fifty ended in another state."}, "notes": ["The moments are spins alone, and a site's is that within a sphere whose radius is about 0.4 of its atom's shortest bond.", "r²SCAN puts Eu's filled 4f levels too high, which narrows the gap of a compound of divalent Eu or closes it, and its volume can be 5% too small. It also binds trivalent Eu too weakly, by about 0.6 eV for each Eu atom beyond its usual error, in our test against measurement.", "Beside the open 4f shell of trivalent Ce, Eu or Yb, the gap in r²SCAN usually opens at the 4f levels, and was 4 to 8 times too narrow in our tests on five oxides."], "caution": "Some of these results are doubtful; see the notes after them.", "structure": {"cell": {"a": 8.933, "b": 5.834, "c": 8.062, "beta": 92.2}, "sites": [["K", "2a", 0, 0, 0], ["Eu", "2c", 0, 0, 0.5], ["Cr", "4i", 0.3776, 0, 0.7267], ["O", "4i", 0.2509, 0, 0.5732], ["O", "4i", 0.3012, 0, 0.9023], ["O", "8j", 0.0181, 0.2659, 0.2893]], "relaxed_in": "r²SCAN", "starting_structure": "a guess, made by putting other elements into another crystal's structure, and relaxing or resizing it with learned potentials"}, "values": {"magnetic_order": "ferromagnetic", "kind_of_order_is_decided_in_this_method": false, "net_moment_μB_per_formula_unit": 6.0, "magnetisation_T": 0.33, "site_moments_μB": {"Eu": 5.94}, "list_of_orders": [{"order": "parallel spins", "energy_meV_per_magnetic_atom": 0}, {"order": "spins opposed in none of the Eu–Eu pairs at 5.33 Å and all at 8.06 Å", "energy_meV_per_magnetic_atom": 0.0}, {"order": "spins opposed in half of the Eu–Eu pairs at 5.33 Å and none at 8.06 Å", "energy_meV_per_magnetic_atom": 1.0}, {"order": "spins opposed in all of the Eu–Eu pairs at 5.33 Å and all at 8.06 Å", "energy_meV_per_magnetic_atom": 1.7}]}, "ground_state": {"method": "r²SCAN", "program": "our DFT code", "energy_above_hull_meV_per_atom": 1}, "repeats": [{"of": "relaxation and ground state", "report": ["VASP relaxed KEuCr₂O₈ again in r²SCAN, from our DFT code's structure but with its own starting spins, with VASP's own PAW files and energies of the elements. Our DFT code's values are in brackets.", "It has space group C2/m, with a = 8.934 Å (8.933 Å), b = 5.835 Å (5.834 Å), c = 8.064 Å (8.062 Å), β = 92.23° (92.20°), and no atom shifted by more than 0.003 Å within the cell.", "Formation energy: −2.252 eV per atom (−2.240).", "Volume: 17.50 Å³ per atom (17.49).", "Net moment: 6.00 μB per formula unit (6.00).", "Largest site moment: 5.96 μB (5.94).", "Magnetism: undecided, since the lowest states are too close to rank with confidence. One has opposed spins and no net moment, and the results here are for another, which is ferromagnetic, with a net moment of 6.00 μB per formula unit (μ₀M = 0.333 T). The moments within atomic spheres, whose radii are about 0.4 of each atom's shortest bond and so grow with it, are Eu 5.96 μB.", "No state is clearly lower than this one, of those found from four collinear starts. On the structure relaxed from parallel spins, rougher runs with fewer k-points give the states these energies in meV per Eu, by the share of Eu–Eu pairs that are opposed: half at 5.34 Å and all at 8.06 Å, −22; none at 5.34 Å and all at 8.06 Å, −13.8; parallel, 0; all at 5.34 Å and none at 8.06 Å, +1.5. With the full k-points, and relaxed only where that promised a gain, the best other state (none at 5.34 Å and all at 8.06 Å) lies 1.9 meV per Eu lower. That is within these runs' error, and here parallel spins are shown.", "The rougher runs and the final ones disagree by far more than their k-points explain, so they probably reached different fillings of the orbitals. So the differences from parallel spins in the list aren't couplings of the spins and aren't counted as such, and the order is in doubt.", "VASP gave no result for the bands, so that hasn't been repeated."], "run_times": {"this_calculation": ["VASP, r²SCAN single point (24 atoms, 12 k-points, spin-polarised, light settings): 20 min on 4 vCPUs (Intel Xeon).", "VASP, r²SCAN single point, 12 runs (spin-polarised): from 8.0 min (12 atoms, 96 k-points) to 4.0 h (48 atoms, 36 k-points) on 16 vCPUs, summing to 16 h.", "The learned potential PET-OMat, finite-difference Hessian to precondition DFT's relaxation (24 atoms): 17 s on 4 vCPUs (Intel Xeon).", "VASP, r²SCAN relaxation (24 atoms, 24 k-points, spin-polarised, 10 steps): 2.3 h on 16 vCPUs (AMD EPYC).", "VASP, r²SCAN single point, unfinished (48 atoms, 30 k-points, spin-polarised): 6.0 h on 16 vCPUs (AMD EPYC).", "VASP, r²SCAN single point with band energies, with its SCF unconverged, 2 runs (12 atoms, 96 k-points, spin-polarised): 32 to 36 min each on 16 vCPUs (AMD EPYC).", "VASP, check of an input that wasn't run, unfinished: 3 s on 16 vCPUs (Intel Xeon).", "Together these used 403 vCPU-hours."]}}], "notes_on_the_results": {"notes": ["By their coarse meshes of k-points, the list's energies can be several meV off.", "The crystal's relaxation began in space group P-3 with 12 atoms in the primitive cell, and didn't keep that symmetry.", "Its Eu has a moment of about 6 μB, which marks it as trivalent, or nearly so. The real trivalent ion has no moment in its ground state, since its orbital moment, which is left out here, cancels its spin. r²SCAN also puts its one empty majority-spin 4f level at or just above the Fermi level, which closes any real gap or makes it far too narrow.", "The magnetic order is undecided, since the lowest states are too close to rank with confidence. One of them has opposed spins and no net moment, and the values are for another.", "This is the lowest state found from 18 collinear starts. The list's distances and energies, per Eu, are from rougher runs with fewer k-points, on one structure close to the final one. In the rougher runs, an opposed order at +1.7 meV per Eu has a gap in r²SCAN that is 0.15 eV wider than parallel spins'. The list leaves out further states, from +1.7 up.", "Parallel spins gain 292 meV per Eu by a distortion that changes the crystal's symmetry, to which an opposed order led. Much of that gain may come from another filling of the f orbitals, and not from the atoms' moves."]}}